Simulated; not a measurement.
{"reaction": "W(OEt)5 → W(OH)(OEt)4 + C2H4", "what": "Loss of an alkene from OEt in pentaethoxotungsten, in the gas", "ligands": {"OEt": "ethoxo", "OH": "hydroxo"}, "about": "Each species is calculated as one uncharged molecule in vacuum, in its lowest form found, whatever its form in a real solid, liquid or vapour. Molecules are chosen to fill series, and some have never been made.", "series": ["Loss of an alkene from OEt in M(OEt)5, in the gas", "Loss of an alkene from X in WX5, in the gas"], "method": {"program": "The DFT code, in Gaussian basis sets, with all electrons and scalar relativity (X2C).", "structures": "Shapes, conformers and spins were searched with the learned potential OrbMol-v2. The lowest few of each spin were then relaxed in PBE0-D3(BJ), which also gave the harmonic vibrations. That used x2c-TZVPPall on C and H, and the energies' basis on other atoms.", "energies": "Single points on those structures, each with a search for lower electronic states, in x2c-TZVPPall (quadruple zeta from K on) with added diffuse functions, and with no counterpoise correction. Open shells are unrestricted, and so is a singlet where that lowers it. Each species has the spin that is lowest in ωB97M-V, which is the main method. ωB97M(2) is a double hybrid. Its second-order term can fail badly for a partly filled d shell, above all in the first row.", "thermal_terms": "An ideal gas at 1 bar, of rigid rotors with PBE0-D3(BJ)'s unscaled harmonic vibrations. The entropy of modes under about 100 cm⁻¹ is damped by Grimme's formula. Only one conformer counts, so entropies and free energies of floppy molecules are rough. All the methods share these terms, and the spin–orbit shift.", "charges_and_bond_orders": "Intrinsic charges and spin populations come from the DFT code's own form of intrinsic atomic orbitals, and bond orders are Wiberg–Mayer indices in similar orbitals.", "spin_orbit_coupling": "Its shift is that of self-consistent two-component PBE0, in a triple-zeta basis with spin–orbit core potentials on heavy atoms. A light degenerate radical has its first-order lowering instead, and a free F, Cl or Br atom has its hydride's shift plus that lowering (an atom's from the DFT code's built-in PBE atom)."}, "check_against_measurements": "This kind of step is unchecked, as the check had no such case. On 16 measured enthalpies of reductive elimination (of H2, CH4, SiH4 or a halogen, mostly from groups 13 and 14), ωB97M-V is off by a mean of 11 kJ/mol (3.7%), and passes the marks that were set beforehand.", "check_of_the_search": "Of 139 random reactions that were searched again, with 2.5 times the effort and other random starts, 0 of 263 species and 2 of 32 saddles came out over 4 kJ/mol lower. The largest fall in a barrier was 41 kJ/mol (13%). The reaction enthalpies moved by a mean of 0.1 kJ/mol (0.04%). That leaves out 1 whose repeat hadn't ended.", "doubts": ["Some of these results are doubtful; see the notes after them."], "products_less_reactants": {"enthalpy_at_298_K_kJ_per_mol": {"ωB97M-V": 60.4, "PBE0-D3(BJ)": 72.9, "r²SCAN-D4": 67.1, "ωB97M(2)": 64.5}, "agreement": "The 4 values agree on its sign. They span 13 kJ/mol, or 21% of ωB97M-V's.", "its_parts_kJ_per_mol": {"ωB97M-V electronic energy": 70.9, "spin–orbit shift": 0.3, "PBE0-D3(BJ) zero-point energy": -13.0, "heating to 298 K": 2.1}, "PBE0-D3(BJ)_entropy_at_298_K_J_per_mol_K": 158, "ωB97M-V_Gibbs_energy_at_1_bar_kJ_per_mol": {"298 K": 13, "500 K": -21, "700 K": -55}, "D3(BJ)_dispersion's_part_of_PBE0's_value_kJ_per_mol": 13.3}, "barrier": {"path": "One step, in the reactant's spin, in which a hydrogen moves from the alkyl group's second carbon to the ligand's donor atom, whose bond to that group breaks. No other mechanism was searched, and one may be faster.", "search": "It's the lowest found in 48 tries with the learned potential OrbMol-v2, refined in ωB97M-V. Only the potential's own saddle, which lies close by, was followed downhill to both sides.", "check_against_measurements": "This kind of step is unchecked, as the check had no such case. A check on 9 measured activation energies (of β-hydride elimination from alkyls of B, Al and Ga, and of the decay of SiH4, Si2H6 and GeH4) missed its marks, as only 5 gave a saddle in PBE0. With ωB97M-V added for such saddles, 9 of the same cases give one, and ωB97M-V is off by a mean of 10 kJ/mol (6.3%), and most on Si2H6, whose saddle lies under its products. Its changes between like molecules are 83% off, and too few are clear for a verdict.", "notes": ["PBE0-D3(BJ) gave no saddle here that could be followed down to both sides, so for this barrier the structures and vibrations of the saddle and the reactants are ωB97M-V's."], "from_the_separate_reactants_to_the_saddle_without_tunnelling": {"enthalpy_at_298_K_kJ_per_mol": {"ωB97M-V": 234.1, "PBE0-D3(BJ)": 236.2, "r²SCAN-D4": 206.1, "ωB97M(2)": 232.2}, "agreement": "The 4 values agree on its sign. They span 30 kJ/mol, or 13% of ωB97M-V's.", "its_parts_kJ_per_mol": {"ωB97M-V electronic energy": 253.4, "spin–orbit shift": -0.3, "ωB97M-V zero-point energy": -18.5, "heating to 298 K": -0.5}, "ωB97M-V_entropy_at_298_K_J_per_mol_K": -6, "ωB97M-V_Gibbs_energy_at_1_bar_kJ_per_mol": {"298 K": 236, "500 K": 236, "700 K": 236}, "D3(BJ)_dispersion's_part_of_PBE0's_value_kJ_per_mol": -1.2}, "saddle_in_ωB97M-V_with_PBE0's_charges_and_orders": {"imaginary_wavenumber_cm⁻¹": 1062, "breaking": [{"bond": "C–H", "length_Å": 1.233, "order": 0.51}, {"bond": "O–C", "length_Å": 2.231, "order": 0.18}], "forming": [{"bond": "O–H", "length_Å": 1.585, "order": 0.15}], "moving_hydrogen's_intrinsic_charge_e": 0.35, "centre's_intrinsic_charge_e": 1.79, "atoms_Å": "W 0.000 0.000 0.000; C -1.744 1.067 -3.146; C -1.002 -0.235 -2.895; O 0.063 -0.070 -1.981; H -1.081 1.816 -3.588; H -2.149 1.446 -2.207; H -2.574 0.913 -3.837; H -0.582 -0.610 -3.834; H -1.705 -0.980 -2.519; C 0.029 3.832 -1.458; C 1.001 2.851 -1.572; O 0.299 1.737 0.229; H 0.286 4.792 -1.033; H -0.855 3.766 -2.077; H -0.160 3.057 -0.517; H 1.965 2.969 -1.097; H 0.823 1.932 -2.127; C 1.690 0.002 3.159; C 0.814 -1.141 2.681; O -0.193 -0.691 1.797; H 1.084 0.774 3.634; H 2.427 -0.354 3.880; H 2.220 0.449 2.317; H 0.315 -1.613 3.531; H 1.427 -1.897 2.185; C -3.267 0.483 1.519; C -2.820 -0.756 0.770; O -1.860 -0.431 -0.225; H -4.038 0.234 2.250; H -3.674 1.223 0.828; H -2.422 0.923 2.049; H -3.667 -1.216 0.254; H -2.401 -1.483 1.466; C 3.365 -0.316 -1.531; C 2.421 -1.438 -1.143; O 1.603 -1.066 -0.051; H 2.796 0.532 -1.915; H 4.055 -0.641 -2.311; H 3.945 0.010 -0.667; H 1.806 -1.719 -1.999; H 2.994 -2.315 -0.829"}}, "rates": {"method": "Transition-state theory for this one path, with no tunnelling or recrossing. It's capped where the step or its reverse would outrun the collisions of hard spheres 5 Å across. It's the forward rate alone, in the high-pressure limit, so a small molecule at a reactor's pressure can be far slower, and a surface far faster. The rates aren't checked against measurements, and an error of 10 kJ/mol changes one 8-fold at 300 °C. The methods share their entropies, whose error can be tenfold too, and isn't in the spread.", "200 °C": {"log10_of_the_rate_per_s": {"ωB97M-V": -13.1, "PBE0-D3(BJ)": -13.3, "r²SCAN-D4": -10.0, "ωB97M(2)": -12.9}, "spread_across_methods_in_powers_of_ten": 3.3, "in_ωB97M-V": {"set_by": "the saddle", "ΔH_kJ_per_mol": 235, "log10_of_the_prefactor_of_exp(−ΔH/RT)_per_s": 12.8}}, "300 °C": {"log10_of_the_rate_per_s": {"ωB97M-V": -8.4, "PBE0-D3(BJ)": -8.6, "r²SCAN-D4": -5.9, "ωB97M(2)": -8.3}, "spread_across_methods_in_powers_of_ten": 2.7, "in_ωB97M-V": {"set_by": "the saddle", "ΔH_kJ_per_mol": 235, "log10_of_the_prefactor_of_exp(−ΔH/RT)_per_s": 13.0}}, "400 °C": {"log10_of_the_rate_per_s": {"ωB97M-V": -5.2, "PBE0-D3(BJ)": -5.3, "r²SCAN-D4": -3.0, "ωB97M(2)": -5.0}, "spread_across_methods_in_powers_of_ten": 2.3, "in_ωB97M-V": {"set_by": "the saddle", "ΔH_kJ_per_mol": 235, "log10_of_the_prefactor_of_exp(−ΔH/RT)_per_s": 13.1}}}, "species": [{"species": "W(OEt)5", "name": "pentaethoxotungsten", "formula": "C10H25O5W", "spin": "doublet", "⟨S²⟩_in_ωB97M-V": 0.753, "starts_relaxed": {"by the learned potential": 68, "by DFT, until clearly higher": 2}, "in_PBE0-D3(BJ)": {"bonds_to_the_centre": [{"ligand": "OEt", "count": 1, "distances_Å": {"W–O": 1.938}, "bond_order": 0.79, "relaxed_force_constant_N_per_m": 326, "ligand's_intrinsic_charge_e": -0.42}, {"ligand": "OEt", "count": 2, "distances_Å": {"W–O": 1.884}, "bond_order": 0.92, "relaxed_force_constant_N_per_m": 387, "ligand's_intrinsic_charge_e": -0.35}, {"ligand": "OEt", "count": 1, "distances_Å": {"W–O": 1.928}, "bond_order": 0.82, "relaxed_force_constant_N_per_m": 345, "ligand's_intrinsic_charge_e": -0.4}, {"ligand": "OEt", "count": 1, "distances_Å": {"W–O": 1.855}, "bond_order": 0.96, "relaxed_force_constant_N_per_m": 414, "ligand's_intrinsic_charge_e": -0.3}], "angles_degrees": {"O–W–O": [87, 88, 93, 95, 119, 122, 171]}, "centre's_charge_e": {"intrinsic": 1.81, "Bader": 2.8}, "centre's_intrinsic_spin_population": 0.89, "dipole_moment_D": 1.22, "highest_filled_level_eV": -4.63, "orbital_gap_eV": 3.37, "zero_point_energy_kJ_per_mol": 925.8, "entropy_at_298_K_J_per_mol_K": 679, "strongest_harmonic_infrared_bands_[cm⁻¹,km/mol]": [[562, 201], [1089, 478], [1123, 332], [3046, 302], [3126, 194]], "atoms_Å": "W 0.000 0.000 0.000; C -1.713 1.649 -3.140; C -0.860 0.426 -2.882; O 0.036 0.656 -1.824; H -1.087 2.518 -3.350; H -2.331 1.866 -2.267; H -2.373 1.484 -3.995; H -0.273 0.185 -3.776; H -1.504 -0.434 -2.664; C -0.224 3.799 -0.076; C 0.946 2.852 -0.192; O 0.698 1.665 0.540; H -0.435 4.028 0.970; H -0.011 4.733 -0.599; H -1.117 3.355 -0.519; H 1.848 3.301 0.236; H 1.141 2.608 -1.238; C 1.886 -0.668 3.055; C 0.532 0.005 2.980; O -0.207 -0.429 1.868; H 2.495 -0.406 2.187; H 2.420 -0.352 3.954; H 1.776 -1.753 3.080; H 0.661 1.093 2.927; H -0.049 -0.221 3.881; C -3.307 0.949 1.366; C -2.861 -0.378 0.798; O -1.868 -0.190 -0.197; H -4.109 0.802 2.093; H -3.674 1.605 0.575; H -2.475 1.444 1.871; H -3.696 -0.889 0.310; H -2.474 -1.021 1.591; C 3.303 -0.956 -1.258; C 2.002 -1.698 -1.448; O 1.107 -1.438 -0.382; H 3.132 0.122 -1.265; H 3.995 -1.196 -2.068; H 3.770 -1.231 -0.312; H 1.525 -1.403 -2.387; H 2.166 -2.778 -1.466"}}, {"species": "W(OH)(OEt)4", "name": "tetraethoxo(hydroxo)tungsten", "formula": "C8H21O5W", "spin": "doublet", "⟨S²⟩_in_ωB97M-V": 0.753, "starts_relaxed": {"by the learned potential": 72, "by DFT, until clearly higher": 2}, "in_PBE0-D3(BJ)": {"bonds_to_the_centre": [{"ligand": "OH", "count": 1, "distances_Å": {"W–O": 1.906}, "bond_order": 0.91, "relaxed_force_constant_N_per_m": 384, "ligand's_intrinsic_charge_e": -0.39}, {"ligand": "OEt", "count": 1, "distances_Å": {"W–O": 1.888}, "bond_order": 0.91, "relaxed_force_constant_N_per_m": 375, "ligand's_intrinsic_charge_e": -0.35}, {"ligand": "OEt", "count": 1, "distances_Å": {"W–O": 1.843}, "bond_order": 0.98, "relaxed_force_constant_N_per_m": 431, "ligand's_intrinsic_charge_e": -0.29}, {"ligand": "OEt", "count": 2, "distances_Å": {"W–O": 1.928}, "bond_order": 0.81, "relaxed_force_constant_N_per_m": 340, "ligand's_intrinsic_charge_e": -0.4}], "angles_degrees": {"O–W–O": [84, 87, 97, 99, 118, 120, 123, 164]}, "centre's_charge_e": {"intrinsic": 1.83, "Bader": 2.8}, "centre's_intrinsic_spin_population": 0.89, "dipole_moment_D": 2.27, "highest_filled_level_eV": -4.8, "orbital_gap_eV": 3.52, "zero_point_energy_kJ_per_mol": 778.7, "entropy_at_298_K_J_per_mol_K": 619, "strongest_harmonic_infrared_bands_[cm⁻¹,km/mol]": [[544, 263], [1091, 313], [1123, 318], [1131, 169], [3125, 167]], "atoms_Å": "W 0.000 0.000 0.000; O -1.459 1.221 -0.117; H -1.488 1.786 0.663; C 2.933 -1.057 -1.978; C 2.413 0.343 -1.760; O 1.758 0.461 -0.510; H 3.498 -1.113 -2.911; H 2.102 -1.762 -2.042; H 3.591 -1.357 -1.160; H 1.725 0.620 -2.563; H 3.237 1.063 -1.747; C 0.901 -3.736 0.532; C -0.347 -2.998 0.117; O -0.351 -1.687 0.654; H 1.791 -3.240 0.142; H 0.878 -4.755 0.142; H 0.979 -3.783 1.619; H -1.242 -3.499 0.495; H -0.425 -2.931 -0.972; C 2.055 -0.276 2.960; C 1.578 1.032 2.364; O 0.361 0.886 1.674; H 2.972 -0.122 3.533; H 1.298 -0.696 3.624; H 2.264 -1.005 2.174; H 2.334 1.425 1.676; H 1.426 1.773 3.156; C -2.552 -1.193 -2.414; C -1.473 -0.160 -2.654; O -0.335 -0.396 -1.858; H -2.886 -1.162 -1.375; H -3.416 -0.996 -3.053; H -2.188 -2.198 -2.634; H -1.865 0.839 -2.441; H -1.157 -0.183 -3.703"}}, {"species": "C2H4", "name": "ethylene", "formula": "C2H4", "smiles": "C=C", "spin": "singlet"}], "notes_on_the_results": {"doubts": ["The DFT code warned of the saddle in r²SCAN-D4 (changed spin), so that method's value is less sure."]}, "run_times": ["search over shapes, conformers and spins, with the learned potential OrbMol-v2, 3 runs (6 to 41 atoms): 14 to 1,332 s each on 4 vCPUs (AMD EPYC).", "PBE0-D3(BJ) relaxations and vibrations, in the DFT code, 2 runs (35 to 41 atoms): 2,377 to 6,740 s each on 16 vCPUs (AMD EPYC).", "single points in four functionals, with PBE0's charges and bond orders, in the DFT code, 4 runs (35 to 41 atoms): 629 to 815 s each on 16 vCPUs (AMD EPYC).", "PBE0-D3(BJ) relaxations and vibrations, in the DFT code (6 atoms): 10 s on 4 vCPUs (AMD EPYC).", "single points in four functionals, with PBE0's charges and bond orders, in the DFT code (6 atoms): 17 s on 4 vCPUs (AMD EPYC).", "PBE0 single points without and with spin–orbit coupling, in the DFT code, 4 runs (35 to 41 atoms): 268 to 362 s each on 16 vCPUs (AMD EPYC).", "PBE0 single points without and with spin–orbit coupling, in the DFT code (6 atoms): 3 s on 4 vCPUs (AMD EPYC).", "search for the saddle point, with the learned potential OrbMol-v2 (41 atoms): 3,716 s on 4 vCPUs (AMD EPYC).", "PBE0-D3(BJ) saddle search and vibrations, in the DFT code (41 atoms): 6,298 s on 16 vCPUs (AMD EPYC).", "ωB97M-V saddle search, relaxations and vibrations, in the DFT code (41 atoms): 1,913 s on 32 vCPUs (AMD EPYC)."]}